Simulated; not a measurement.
{"formula": "Ba2SiTe2S2", "space_group": "P2_1/m", "property": "lattice thermal conductivity", "of": {"temperature_K": 300}, "method": {"name": "the phonons' Boltzmann equation with three-phonon, four-phonon and isotope scattering, and wave-like tunnelling between branches, on forces from r²SCAN+rVV10", "program": "The DFT code, phono3py 4.13 and FourPhonon 1.3, with our own scripts for the force constants", "known_error": "In our test of r²SCAN near 300 K on 44 crystals that are bonded in three dimensions, it lay typically 13% above single crystals' measured values and 50% above polycrystals', and one in ten was off by a factor of 2."}, "notes": ["Te and S are ordered here on sites with like surroundings, over which a real sample may mix them at random. The conductivity is the ordered model's. Scattering by disorder is left out, so the disordered alloy's may be several times lower, above all where it mixes unlike masses.", "The conductivity is a mean over directions, for the perfect lattice as it is at 0 K, whether or not that survives to this temperature.", "The force constants were fitted to the forces in 100 randomly displaced supercells, with Born charges found by perturbation theory with r²SCAN.", "The strongest bonds set the cubic forces' share, which says little of a loosely held atom.", "The carriers' medians are weighted by the heat that each mode carries, and that of the free path needn't be the product of the other two. These medians follow whichever modes still carry the heat, so more scattering can raise them.", "Branches are counted from the lowest at each wavevector.", "The phonons' mesh has 567 wavevectors, and a listed mode's share of the heat is that of all its equivalent wavevectors together. The modes nearest Γ also stand for the longer waves that the mesh misses, so their shares, and those of the lowest frequencies, depend on the mesh.", "Tunnelling between branches is in the conductivity, and is left out of the shares of the heat and of the medians.", "An element's sites are numbered in the order in which the structure lists them.", "Wavevectors q are in the reciprocal axes of the conventional cell.", "The values leave out spin–orbit coupling.", "The remaining notes are on the crystal's structure and ground state.", "The gap in r²SCAN+rVV10 is typically 20 to 30% too narrow, by our tests.", "With spin–orbit coupling a gap in r²SCAN+rVV10 is usually too narrow, so it needn't be nearer the real one than the gap without."], "structure": {"cell": {"a": 7.223, "b": 6.99, "c": 9.173, "beta": 108.55}, "sites": [["Ba", "2e", 0.2069, 0.25, 0.0474], ["Ba", "2e", 0.2251, 0.25, 0.5578], ["Si", "2e", 0.7971, 0.25, 0.2035], ["Te", "2e", 0.6079, 0.25, 0.3906], ["Te", "2e", 0.6268, 0.25, 0.9188], ["S", "4f", 0.0148, 0.5082, 0.7459]], "relaxed_in": "r²SCAN+rVV10", "starting_structure": "a calculated one from the Open Quantum Materials Database"}, "values": {"conductivity_W_per_m_K": 1.4, "conductivity_by_axis_W_per_m_K": {"a": 1.2, "b": 1.9, "c": 1.3}, "isotopically_pure_conductivity_W_per_m_K": 1.5, "conductivity_in_100_nm_grains_W_per_m_K": 1.1, "conductivity_by_axis_within_one_100_nm_grain_W_per_m_K": {"a": 0.84, "b": 1.5, "c": 0.92}, "frequency_below_which_heat_is_carried_in_100_nm_grains_cm-1": {"50%": 37, "90%": 84}, "percent_of_heat_by_the_lowest_three_branches_in_100_nm_grains": 66, "lattice_thermal_diffusivity_mm2_per_s": 1.2, "isochoric_heat_capacity_MJ_per_m3_K": 1.22, "heat_carriers": {"median_free_path_nm": 23, "median_speed_km_per_s": 1.7, "median_lifetime_ps": 12, "percent_of_heat_capacity_that_carries_half_the_heat": 1.3}, "frequency_below_which_heat_is_carried_cm-1": {"50%": 31, "90%": 71}, "percent_of_heat_by_frequency_cm-1": {"0 to 20": 26, "20 to 40": 40, "40 to 60": 19, "60 to 80": 7, "80 to 100": 3, "100 to 120": 1, "over 120": 4}, "percent_of_heat_by_branch": {"1": 31, "2": 21, "3": 22, "4": 5, "5": 2, "6": 2, "7 to 42": 16}, "modes_that_carry_the_most_heat": [{"branch": 1, "at": "q = (0, 1/9, 0)", "equivalent_wavevectors": 2, "frequency_cm-1": 9, "speed_km_per_s": 1.7, "lifetime_ps": 160, "percent_of_heat": 2.2}, {"branch": 3, "at": "q = (1/9, 1/9, 0)", "equivalent_wavevectors": 4, "frequency_cm-1": 24, "speed_km_per_s": 3.2, "lifetime_ps": 28, "percent_of_heat": 2.2}, {"branch": 3, "at": "q = (1/9, 0, 0)", "equivalent_wavevectors": 2, "frequency_cm-1": 16, "speed_km_per_s": 3.0, "lifetime_ps": 53, "percent_of_heat": 2.1}, {"branch": 1, "at": "q = (1/9, 0, 0)", "equivalent_wavevectors": 2, "frequency_cm-1": 9, "speed_km_per_s": 1.6, "lifetime_ps": 170, "percent_of_heat": 1.9}, {"branch": 2, "at": "q = (0, 1/9, 0)", "equivalent_wavevectors": 2, "frequency_cm-1": 11, "speed_km_per_s": 2.1, "lifetime_ps": 82, "percent_of_heat": 1.6}, {"branch": 2, "at": "q = (0, 0, 1/7)", "equivalent_wavevectors": 2, "frequency_cm-1": 11, "speed_km_per_s": 2.0, "lifetime_ps": 86, "percent_of_heat": 1.5}, {"branch": 3, "at": "q = (0, 0, 1/7)", "equivalent_wavevectors": 2, "frequency_cm-1": 19, "speed_km_per_s": 3.5, "lifetime_ps": 29, "percent_of_heat": 1.5}, {"branch": 1, "at": "q = (1/9, 0, −1/7)", "equivalent_wavevectors": 2, "frequency_cm-1": 9, "speed_km_per_s": 2.0, "lifetime_ps": 87, "percent_of_heat": 1.5}], "heat_capacity_weighted_anharmonic_linewidth_percent_of_frequency": 2.1, "cubic_forces_at_classical_thermal_displacements_percent_of_harmonic": 19, "four_phonon_percent_of_heat_carrying_phonons_scattering": 9, "tunnelling_percent_of_conductivity": 6}, "ground_state": {"method": "r²SCAN+rVV10", "program": "dft", "energy_above_hull_meV_per_atom": 0, "magnetic_order": "none"}, "notes_on_the_results": {"notes": ["The conductivity would be 12% higher without four-phonon scattering, and unchanged in the relaxation-time approximation.", "Our own correction for the longest sound waves, which phono3py's mesh samples poorly, gives 12% of the conductivity.", "The grains' walls are taken to scatter every phonon. The conductivity in grains includes 0.08 W/(m K) of tunnelling, which was calculated again with the walls' scattering added to the modes' widths. The values by axis within one grain include tunnelling.", "Tunnelling isn't calculated again for the mean values without four-phonon scattering and with one isotope of each element, but is held at 0.08 W/(m K).", "By the fitted force constants, the lowest optical mode at Γ is 42 cm⁻¹, with 46% of its kinetic energy on Ba (28% on Ba2 and 18% on Ba1) and 46% on Te (33% on Te1 and 13% on Te2); and the lowest mode of the waves that double the cell, at q = (1/2, 0, 1/2), is 24 cm⁻¹, with 46% of its kinetic energy on Te (23% on Te2 and 23% on Te1) and 40% on Ba (24% on Ba2 and 17% on Ba1). Under 40 cm⁻¹ the fit can be off by tens of cm⁻¹, and can hide a weak instability. A mode can be low because its atoms are heavy, so these shares needn't show which atom is held most loosely.", "A separate calculation of its harmonic spectrum, by frozen waves, found no imaginary mode at its own wavevectors."]}, "run_times": {"this_property": ["Drawing of randomly displaced supercells: 2 s on 4 vCPUs (AMD EPYC).", "r²SCAN+rVV10 single point, 104 runs: from 9 s (56 atoms, 4 k-points) to 47 s (70 atoms, 12 k-points) on 16 vCPUs (AMD EPYC), summing to 29 min.", "r²SCAN DFPT permittivity and Born charges with their ground state (14 atoms, 36 k-points, further k-points of its own for the field's response): 42 s on 16 vCPUs (AMD EPYC).", "phono3py and FourPhonon, phonon Boltzmann transport with three-phonon scattering and randomly sampled four-phonon processes, after a fit of force constants to given forces (14 atoms, 567 three-phonon q-points): 6.2 min on 16 vCPUs (AMD EPYC).", "Together these used 9.7 vCPU-hours."]}}